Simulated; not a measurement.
{"material": "amorphous As₂₇Ge₁₅Se₄₃Te₁₅", "nominal_atomic_percent": {"As": 27.0, "Ge": 15.0, "Se": 43.0, "Te": 15.0}, "how_its_cells_were_made": "A learned potential (a NEP) cooled 6 melts of about 100 atoms (starting temperature 1200 K) at 0.7 K/ps, under 0.3 GPa, and another, PET-MAD, annealed them. VASP, in r²SCAN+rVV10 without spin, then relaxed each glass's atoms and volume at 0 K. The melts were cooled under a load, which was chosen to bring six trial glasses near their measured densities. So fast a quench leaves more disorder than a real glass has, and the composition may really crystallise or unmix.", "cell": "Number 3 of 6. One cell's values scatter about the glass's.", "atoms_in_the_cell": {"As": 26, "Ge": 15, "Se": 42, "Te": 15}, "structure": {"method": "A learned potential's quench, last relaxed in r²SCAN+rVV10 by our DFT code.", "cubic_cell_side_angstrom": 14.278, "positions_angstrom": {"As": [[0.01, 10.55, 4.29], [7.17, 0.24, 4.28], [12.28, 0.56, 13.01], [9.77, 5.3, 12.18], [4.45, 9.65, 3.6], [1.52, 8.03, 2.59], [12.08, 7.77, 9.59], [13.69, 12.33, 5.95], [0.49, 7.15, 11.82], [0.77, 6.19, 1.02], [3.17, 12.21, 12.26], [2.44, 3.8, 5.99], [9.85, 8.38, 8.48], [5.24, 2.61, 14.26], [11.65, 1.54, 8.45], [1.33, 0.86, 5.01], [6.44, 12.47, 7.21], [12.12, 11.42, 11.51], [7.67, 10.81, 14.15], [13.54, 13.82, 2.37], [1.79, 10.07, 0.3], [3.3, 9.73, 12.59], [12.89, 3.33, 1.58], [8.31, 1.63, 7.5], [10.75, 10.65, 8.09], [6.64, 12.25, 1.7]], "Ge": [[2.96, 0.83, 9.65], [0.54, 3.63, 9.24], [5.75, 4.7, 7.0], [3.84, 8.06, 9.08], [11.15, 6.67, 13.88], [7.47, 4.27, 2.28], [4.47, 11.15, 8.3], [7.72, 7.28, 0.99], [11.73, 3.01, 10.47], [6.84, 5.77, 10.39], [1.18, 4.53, 3.98], [6.2, 13.8, 14.15], [5.45, 3.22, 8.93], [8.43, 9.59, 5.2], [3.8, 4.07, 10.5]], "Se": [[8.56, 13.28, 2.7], [6.41, 6.71, 8.23], [7.17, 3.61, 5.55], [13.41, 11.42, 2.22], [5.48, 12.81, 5.07], [2.15, 5.35, 9.37], [10.57, 2.2, 12.38], [13.39, 3.31, 3.94], [6.53, 12.13, 12.46], [4.05, 0.5, 0.26], [10.8, 5.18, 10.0], [5.55, 2.88, 2.36], [7.24, 6.47, 3.2], [1.16, 1.53, 8.27], [7.5, 3.51, 10.13], [7.31, 1.52, 13.56], [3.97, 5.62, 5.71], [1.76, 13.01, 6.14], [6.18, 8.85, 0.01], [3.0, 2.13, 11.66], [5.12, 0.9, 8.66], [8.36, 7.17, 11.55], [13.33, 4.38, 7.55], [8.78, 14.06, 5.99], [2.22, 6.56, 13.42], [1.61, 9.13, 10.93], [0.76, 6.83, 4.53], [4.9, 5.73, 11.8], [6.95, 9.61, 3.28], [5.33, 9.81, 10.07], [3.15, 9.55, 7.18], [3.89, 7.56, 2.54], [10.22, 3.0, 7.11], [12.67, 14.03, 4.63], [13.9, 3.32, 11.41], [10.02, 11.01, 10.41], [9.83, 8.36, 0.7], [7.42, 10.25, 7.26], [1.56, 0.2, 2.73], [2.25, 4.46, 1.88], [7.66, 5.09, 0.01], [3.55, 1.85, 5.06]], "Te": [[2.39, 12.5, 9.71], [10.37, 10.91, 4.11], [3.63, 11.38, 1.69], [0.81, 12.25, 13.49], [11.53, 5.54, 1.89], [9.36, 2.97, 3.58], [13.62, 6.97, 7.69], [13.13, 13.81, 10.73], [10.92, 12.65, 13.59], [13.08, 8.43, 13.41], [13.29, 10.06, 8.69], [12.28, 8.9, 4.6], [10.89, 1.58, 1.79], [9.67, 0.11, 9.3], [9.44, 7.31, 6.04]]}}, "density": {"method": "The volume that VASP's r²SCAN+rVV10 gave after the learned potential's quench.", "known_error": "It was about 4% under the measured density in 32 chalcogenide glasses and films.", "g_per_cm3": 4.72}, "thermal_conductivity": {"method": "Calculated by the harmonic theory of Allen and Feldman, in r²SCAN+rVV10 without spin, by our plane-wave PAW DFT code. That relaxed the cell's atoms again at its volume, to 0.003 eV/Å, and found its force constants by perturbation theory, at 300 eV and Γ. They were interpolated to 4×4×4 wavevectors, with the long-ranged forces of the Born charges. A mode's diffusivity sums its couplings to the others by the heat flux, and we gave that sum's delta function a Gaussian's standard deviation of 0.39 meV, which is four spacings of the lower half of the modes. The modes have Bose–Einstein statistics, and the structure is frozen at every temperature. Anharmonicity, the long free paths of sound waves, any electrons' heat and a film's interfaces are left out.", "known_error": "It usually reads low, and it failed its check on changes. For about 35 chalcogenide glasses and films at room temperature, it gave a median of about 0.75 of the measured value, and 0.6 to 1.15 for eight in ten. Most bulk selenides read about 0.7, as did Ge₂Sb₂Te₅, the best-measured film, while one laboratory's films and two Te-rich glasses mostly read high. It followed the changes among bulk Ge–Ga–Se glasses, but among like tellurides it did worse than assuming none. Other temperatures are unchecked, and many such glasses soften or crystallise below 600 K.", "at_300_k_w_per_m_k": 0.146, "along_x_y_and_z_at_300_k_w_per_m_k": [0.157, 0.153, 0.128], "by_temperature_w_per_m_k": {"100 K": 0.133, "150 K": 0.14, "200 K": 0.143, "250 K": 0.145, "300 K": 0.146, "400 K": 0.147, "500 K": 0.147, "600 K": 0.147}}, "dielectric_response": {"method": "Perturbation theory in r²SCAN+rVV10 by our DFT code, on one shifted k-point, with the ions' part from the harmonic modes at Γ. One soft mode can dominate that part in a cell.", "known_error": "These weren't checked against measurements, and defect levels in a quenched cell's gap can inflate them. In 99 chalcogenide cells the electronic constant was a median 6% above that of a method in VASP, and the static one 9%.", "electronic_dielectric_constant": 10.1, "static_dielectric_constant": 15.4, "mean_born_charges_e": {"As": 1.35, "Ge": 2.37, "Se": -1.47, "Te": -0.61}}, "run_times": ["r²SCAN+rVV10 relaxation, perturbation theory with a field and Allen–Feldman sums in our DFT code (98 atoms): 1,122 s on 16 vCPUs (AMD EPYC)."]}